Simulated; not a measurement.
{"material": "amorphous SiO₂/largely crystalline HfO₂ with an oxide layer of 50% Al and 50% Tm", "family": "dipole layers between amorphous silica and largely crystalline hafnia", "design": {"dopant": "Tm", "codopant": "Al", "share": 50}, "added_cations_1e14_per_cm2": {"Al": 3.63, "Tm": 3.63}, "method": "Learned potentials made this structure. NEP89 quenched the two films, and PET-MAD relaxed them, and then, with every mass set to 25 u, melted the middle of the stack at 5000 K, held it at 3200 K for 4.5 ps, cooled it to 1400 K in 9 ps and then to 100 K, and relaxed it. r²SCAN in our DFT code at 500 eV (PAW, Γ point, dipole correction) then relaxed it for up to 12 steps, towards 0.12 eV/Å. Atoms tagged 0 stayed where the potentials put them, and those tagged 2 moved as one body. The undoped stacks' and crystalline oxides' values were calculated beforehand in our DFT code, with the same PAW files. A threshold shift is the vacuum step of a blank, which is the same stack with a layer of HfO₂, less this stack's. The learned potential is poor for open 4f shells, so it melted Lu in place of Tm, and only the DFT relaxation tells the two apart. There Tm is trivalent, with its 4f electrons held in the core, so their levels are left out of the gap.", "check_against_measurements": "This method missed its check: for six elements, differences between mean shifts were 0.32 V off, where 0.25 was allowed and predicting no change gives 0.44. That supports a large change's direction, and not its size. The other quantities are unchecked. Measured with Al alone, in other stacks: +40 mV for each 10¹⁴/cm² (Suarez-Segovia et al., IEEE Electron Device Letters), and +0.12 V for 0.56 nm of its oxide (Zheng et al., IEEE Transactions on Electron Devices, 2022). No measured shift was compared for Tm.", "limits": "There is no silicon channel, gate metal or fixed charge, and the layer was put at the interface by hand. The potentials have no explicit long-range electrostatics. PET-MAD's energies favour large dipoles more than r²SCAN's do, so it probably exaggerates differences between layers. The slab's free faces can set its gap. The melt's height is fixed by an assumed volume for each oxide, which the added thickness mostly repeats.", "note": "This is one small glass. Its step scatters from glass to glass by 0.6 to 1.2 V, depending on the layer, so only the mean of many is a prediction. A state's shares are as our DFT code divides it among the atoms, and another division would give other shares.", "caution": "Some of these results are doubtful; see the notes after them.", "zero_of_the_shifts": "The blank only adds HfO₂ to HfO₂, which should shift nothing, yet its vacuum step lies 0.26 ± 0.05 V from that of the stack with no layer, for an unknown cause. So the zero of these shifts is unsure by about that much, and those from the blank were mostly more negative than the measured ones. This layer's mean shift is negative from the blank and positive from the stack with no layer, so the calculation doesn't show which way it moves a threshold.", "threshold_shift_of_all_cells_V": {"mean": -0.088, "standard_error": 0.086, "cells": 127, "mean_from_the_stack_with_no_layer": 0.173}, "r2SCAN": {"vacuum_step_hafnia_less_silica_eV": -1.996, "slab_gap_eV": 3.709, "highest_filled_state_shares": {"O": 0.96, "Si": 0.03, "Hf": 0.0, "Tm": 0.01, "Al": 0.0}, "lowest_empty_state_shares": {"O": 0.42, "Si": 0.01, "Hf": 0.54, "Tm": 0.02, "Al": 0.0}, "threshold_shift_V": 1.02, "largest_force_left_eV_per_angstrom": 0.101, "dopants": {"Al": {"effective_coordination_number": 4.1, "oxygen_bond_angstrom": 1.797, "share_of_its_oxygens_on_Si": 0.5, "share_of_its_oxygens_on_Hf": 0.5}, "Tm": {"effective_coordination_number": 5.27, "oxygen_bond_angstrom": 2.212, "share_of_its_oxygens_on_Si": 0.3, "share_of_its_oxygens_on_Hf": 0.8}}, "Si_O_Si_bridges": 42, "oxygens_on_one_Si": 12, "O_O_bonds": 0}, "structure_from_the_learned_potentials": {"cell_angstrom": [10.5, 10.5, 29.0], "elements": "O O O O O O Si O Si Si Si O O O O O Si Si Si O O O O O O Si Si Si O O O Si O O O O Si O O O O Si O O O O Si Si O O Si Si O O Si O O O O O Si Si Si Si O O O Si O O O Si O O Hf O O Hf O Hf O O O Hf O Hf O O O O Hf O Hf Hf Hf Hf O O O O O O Hf O O O Hf O Hf O O O O Hf O O Hf Hf O O O Hf O O Hf O Hf O O O Hf Hf O O O Hf Hf O O O O Hf O O Tm O Tm O Tm O O O O O Al O O Al O O Tm Al Al O", "tags": "10111001101101000101001001100010000101111001000010001111001111100101010121112212222122111221211121121122211112112222121221122112211122122111222111111111111111111111", "positions_angstrom": [[7.721, 2.378, 10.038], [5.072, 6.774, 6.51], [5.687, 6.189, 9.985], [7.43, 4.504, 11.245], [1.312, 8.242, 11.995], [7.881, 7.636, 6.172], [1.552, 8.604, 6.515], [3.907, 7.613, 15.217], [4.17, 5.69, 9.836], [4.148, 9.952, 6.347], [7.922, 9.654, 11.14], [3.321, 6.864, 10.585], [2.979, 3.093, 6.417], [3.054, 2.33, 12.072], [3.766, 5.393, 8.239], [9.77, 1.144, 8.604], [4.413, 2.364, 6.648], [5.259, 8.463, 15.301], [8.202, 1.289, 9.008], [4.008, 4.316, 10.667], [1.189, 4.68, 7.998], [5.832, 3.13, 6.34], [9.491, 9.47, 11.592], [2.469, 7.542, 7.379], [9.342, 5.638, 5.451], [1.857, 6.811, 11.304], [3.127, 0.731, 11.867], [9.357, 4.074, 5.898], [6.7, 7.83, 8.364], [0.802, 9.751, 7.378], [0.924, 6.621, 9.987], [0.252, 5.694, 8.86], [4.373, 0.968, 5.8], [9.897, 6.681, 7.859], [2.63, 5.498, 5.916], [8.31, 6.648, 10.21], [3.447, 0.871, 8.801], [9.414, 10.16, 18.282], [0.81, 9.758, 9.851], [5.691, 2.633, 11.82], [9.595, 5.278, 12.293], [7.42, 2.819, 6.62], [1.883, 1.278, 8.618], [4.184, 4.151, 13.43], [0.444, 3.66, 5.81], [4.423, 2.023, 8.237], [1.805, 4.212, 6.542], [0.62, 0.262, 8.618], [6.845, 8.459, 10.979], [3.784, 10.035, 7.94], [9.432, 7.019, 6.319], [6.34, 7.835, 6.786], [4.201, 0.086, 12.873], [9.79, 4.686, 9.719], [6.868, 7.261, 9.865], [1.841, 5.814, 12.527], [8.34, 2.939, 5.212], [7.462, 1.465, 7.553], [1.511, 0.289, 12.144], [3.635, 0.454, 10.354], [4.267, 3.434, 12.002], [8.83, 5.266, 10.912], [2.958, 6.616, 16.072], [3.541, 6.37, 6.965], [8.438, 3.956, 7.296], [7.854, 10.365, 9.696], [2.795, 9.296, 5.642], [7.266, 2.934, 11.498], [5.598, 9.187, 6.222], [6.22, 7.879, 16.474], [0.24, 7.899, 5.775], [0.61, 9.58, 11.412], [7.74, 3.144, 21.77], [4.821, 9.995, 15.95], [2.474, 6.79, 19.573], [9.417, 4.988, 16.22], [7.739, 10.145, 21.77], [3.901, 1.391, 22.267], [3.822, 3.143, 18.068], [1.236, 6.64, 23.362], [7.784, 1.393, 23.727], [10.268, 6.642, 21.968], [10.267, 3.141, 21.97], [2.816, 0.488, 16.264], [2.531, 4.89, 23.738], [1.236, 3.14, 23.363], [9.754, 8.393, 16.48], [3.749, 8.375, 20.062], [8.88, 1.29, 20.087], [7.783, 4.892, 23.725], [6.49, 3.139, 23.357], [6.736, 0.692, 14.715], [9.153, 4.891, 22.255], [9.858, 4.858, 18.323], [5.173, 4.312, 17.242], [2.523, 10.223, 19.777], [0.09, 1.39, 23.783], [3.212, 4.968, 20.048], [1.477, 6.86, 15.481], [5.344, 1.389, 23.788], [9.059, 2.143, 15.02], [3.333, 6.996, 17.666], [1.236, 10.139, 23.363], [0.089, 4.891, 23.784], [2.49, 6.644, 21.781], [3.724, 1.372, 20.199], [8.06, 3.452, 16.08], [8.884, 5.085, 20.048], [10.185, 1.577, 18.475], [10.266, 10.14, 21.971], [6.232, 2.548, 16.697], [1.25, 1.235, 19.637], [5.014, 10.14, 21.975], [6.49, 6.639, 23.356], [2.531, 1.393, 23.739], [5.343, 8.389, 23.788], [0.124, 8.662, 14.775], [9.154, 1.39, 22.255], [0.777, 3.522, 18.77], [2.488, 3.145, 21.78], [7.741, 6.644, 21.77], [7.343, 6.484, 19.695], [9.453, 7.179, 14.238], [2.531, 8.392, 23.737], [3.903, 8.39, 22.265], [6.525, 8.343, 19.579], [10.093, 8.182, 18.444], [5.343, 4.89, 23.788], [7.782, 8.392, 23.724], [3.381, 2.087, 15.348], [2.615, 3.03, 19.61], [7.828, 10.113, 19.59], [0.089, 8.389, 23.785], [5.014, 3.14, 21.975], [1.272, 8.645, 19.42], [6.49, 10.139, 23.357], [9.154, 8.39, 22.254], [8.956, 8.374, 20.107], [3.39, 10.168, 18.003], [8.565, 6.698, 18.074], [5.015, 6.639, 21.973], [3.901, 4.89, 22.266], [2.488, 10.146, 21.781], [5.983, 5.385, 18.715], [5.05, 8.748, 18.173], [7.307, 0.004, 12.392], [8.122, 6.791, 15.896], [0.716, 6.349, 18.608], [0.335, 5.422, 13.876], [6.544, 0.01, 17.989], [3.528, 5.032, 15.958], [5.979, 8.638, 13.917], [8.849, 3.03, 17.849], [1.742, 10.003, 14.979], [3.064, 3.705, 14.68], [9.673, 10.361, 14.126], [0.96, 1.281, 16.787], [8.262, 0.986, 13.765], [1.316, 3.576, 14.466], [6.737, 4.997, 15.944], [0.573, 1.561, 14.628], [5.832, 10.282, 13.347], [6.148, 0.768, 16.41], [8.213, 2.364, 12.658]]}, "structure_after_r2SCAN": {"cell_angstrom": [10.5, 10.5, 29.0], "elements": "O O O O O O Si O Si Si Si O O O O O Si Si Si O O O O O O Si Si Si O O O Si O O O O Si O O O O Si O O O O Si Si O O Si Si O O Si O O O O O Si Si Si Si O O O Si O O O Si O O Hf O O Hf O Hf O O O Hf O Hf O O O O Hf O Hf Hf Hf Hf O O O O O O Hf O O O Hf O Hf O O O O Hf O O Hf Hf O O O Hf O O Hf O Hf O O O Hf Hf O O O Hf Hf O O O O Hf O O Tm O Tm O Tm O O O O O Al O O Al O O Tm Al Al O", "tags": "10111001101101000101001001100010000101111001000010001111001111100101010121112212222122111221211121121122211112112222121221122112211122122111222111111111111111111111", "positions_angstrom": [[7.693, 2.38, 10.023], [5.072, 6.774, 6.51], [5.662, 6.218, 9.998], [7.382, 4.534, 11.189], [1.285, 8.266, 11.981], [7.881, 7.636, 6.172], [1.552, 8.604, 6.515], [3.744, 7.774, 15.137], [4.149, 5.717, 9.833], [4.148, 9.952, 6.347], [7.895, 9.676, 11.159], [3.301, 6.893, 10.583], [2.979, 3.093, 6.417], [3.006, 2.365, 12.058], [3.766, 5.393, 8.239], [9.77, 1.144, 8.604], [4.413, 2.364, 6.648], [5.099, 8.606, 15.287], [8.202, 1.289, 9.008], [3.964, 4.342, 10.654], [1.189, 4.68, 7.998], [5.832, 3.13, 6.34], [9.462, 9.492, 11.631], [2.469, 7.542, 7.379], [9.342, 5.638, 5.451], [1.841, 6.832, 11.306], [3.07, 0.767, 11.854], [9.357, 4.074, 5.898], [6.7, 7.83, 8.364], [0.802, 9.751, 7.378], [0.911, 6.616, 9.992], [0.252, 5.694, 8.86], [4.373, 0.968, 5.8], [9.897, 6.681, 7.859], [2.63, 5.498, 5.916], [8.292, 6.68, 10.186], [3.447, 0.871, 8.801], [9.136, 10.372, 18.186], [0.76, 9.739, 9.838], [5.643, 2.663, 11.796], [9.522, 5.327, 12.267], [7.42, 2.819, 6.62], [1.883, 1.278, 8.618], [4.15, 4.199, 13.41], [0.444, 3.66, 5.81], [4.423, 2.023, 8.237], [1.805, 4.212, 6.542], [0.62, 0.262, 8.618], [6.821, 8.478, 10.992], [3.784, 10.035, 7.94], [9.432, 7.019, 6.319], [6.34, 7.835, 6.786], [4.118, 0.113, 12.884], [9.769, 4.693, 9.706], [6.843, 7.285, 9.869], [1.798, 5.851, 12.544], [8.34, 2.939, 5.212], [7.462, 1.465, 7.553], [1.461, 0.323, 12.1], [3.626, 0.473, 10.359], [4.222, 3.468, 11.988], [8.79, 5.288, 10.869], [2.794, 6.79, 16.005], [3.541, 6.37, 6.965], [8.438, 3.956, 7.296], [7.859, 10.37, 9.71], [2.795, 9.296, 5.642], [7.212, 2.97, 11.455], [5.598, 9.187, 6.222], [6.004, 8.013, 16.494], [0.24, 7.899, 5.775], [0.576, 9.596, 11.398], [7.421, 3.376, 21.704], [4.648, 10.137, 15.9], [2.209, 7.014, 19.499], [9.223, 5.179, 16.136], [7.42, 10.377, 21.705], [3.582, 1.622, 22.202], [3.598, 3.381, 18.021], [0.917, 6.871, 23.297], [7.465, 1.624, 23.662], [9.949, 6.873, 21.903], [9.948, 3.373, 21.905], [2.66, 0.652, 16.221], [2.212, 5.122, 23.673], [0.917, 3.371, 23.297], [9.569, 8.571, 16.401], [3.465, 8.599, 20.012], [8.624, 1.502, 20.014], [7.464, 5.124, 23.66], [6.172, 3.371, 23.291], [6.59, 0.814, 14.674], [8.834, 5.122, 22.189], [9.606, 5.067, 18.262], [4.986, 4.49, 17.175], [2.257, 10.458, 19.71], [-0.229, 1.622, 23.717], [2.943, 5.198, 19.998], [1.312, 7.035, 15.416], [5.025, 1.621, 23.723], [8.893, 2.28, 15.034], [3.102, 7.2, 17.598], [0.918, 10.371, 23.297], [-0.23, 5.123, 23.719], [2.171, 6.875, 21.716], [3.444, 1.608, 20.138], [7.864, 3.636, 16.003], [8.623, 5.307, 19.986], [9.945, 1.777, 18.392], [9.947, 10.371, 21.906], [6.035, 2.723, 16.622], [0.969, 1.456, 19.594], [4.695, 10.372, 21.91], [6.171, 6.87, 23.29], [2.212, 1.625, 23.674], [5.024, 8.62, 23.722], [-0.017, 8.808, 14.721], [8.835, 1.622, 22.19], [0.533, 3.733, 18.674], [2.17, 3.376, 21.714], [7.422, 6.875, 21.704], [7.1, 6.707, 19.616], [9.313, 7.348, 14.154], [2.212, 8.624, 23.671], [3.584, 8.621, 22.2], [6.268, 8.554, 19.546], [9.832, 8.398, 18.37], [5.024, 5.121, 23.722], [7.464, 8.623, 23.659], [3.218, 2.252, 15.316], [2.356, 3.264, 19.534], [7.572, 10.338, 19.522], [-0.23, 8.62, 23.719], [4.696, 3.371, 21.91], [1.028, 8.888, 19.274], [6.172, 10.37, 23.292], [8.835, 8.621, 22.189], [8.699, 8.598, 20.038], [3.204, 10.398, 17.976], [8.323, 6.902, 17.987], [4.696, 6.871, 21.908], [3.582, 5.121, 22.201], [2.17, 10.378, 21.715], [5.75, 5.595, 18.648], [4.8, 8.928, 18.135], [7.25, 0.055, 12.381], [7.916, 6.98, 15.785], [0.455, 6.56, 18.578], [0.21, 5.576, 13.872], [6.297, 0.21, 17.936], [3.365, 5.217, 15.879], [5.936, 8.728, 13.957], [8.602, 3.246, 17.792], [1.591, 10.161, 14.952], [2.941, 3.859, 14.608], [9.549, 10.518, 14.108], [0.79, 1.442, 16.763], [8.14, 1.098, 13.766], [1.195, 3.729, 14.431], [6.549, 5.182, 15.89], [0.425, 1.727, 14.609], [5.761, 10.346, 13.313], [5.952, 0.946, 16.346], [8.156, 2.435, 12.633]]}, "notes_on_the_results": {"known_limit": "Where our DFT code holds a lanthanide's 4f shell in the core, it uses pslibrary's PAW files with an added f projector. That projector was set by agreement with VASP, so a repeat in VASP isn't wholly independent. "}, "run_times": ["melt and quench of 2 cells with the learned potential PET-MAD, 64 runs (164 atoms): 3,037 to 5,929 s each on 4 vCPUs (AMD EPYC, Intel Xeon).", "r²SCAN relaxation in our DFT code, 127 runs (164 atoms): 94 to 840 s each on 16 vCPUs (AMD EPYC, Intel Xeon).", "HSE06 single point in our DFT code, 4 runs (164 atoms): 530 to 1,198 s each on 16 vCPUs (AMD EPYC, Intel Xeon)."]}